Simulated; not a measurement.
{"formula": "Ti2Ir", "space_group": "Cmcm", "property": "Bader charges", "method": {"name": "r²SCAN, with Bader's analysis of the density", "program": "our DFT code", "known_error": "In our tests on over 100 crystals, our DFT code's and VASP's mean charges of an element differed by 0.01 e in the median, and by about 0.3 e at most, in perchlorates, where our DFT code's match a calculation with all the electrons."}, "notes": ["Sites are numbered by element in the order of the structure's list, and are given only where an element's atoms differ by 0.05 e or more.", "A Bader charge is not an oxidation state: in a salt it's usually smaller, and in an alloy it also counts how the atoms share the space.", "Our own script averages the atoms' charges, and gives any maximum of the density on a bond between two like atoms of a non-metal or metalloid to those atoms.", "Electrons between the atoms, as in an electride, count as an atom's unless the density has a maximum there.", "The values leave out spin–orbit coupling."], "values": {"mean_charges_e": {"Ti": 0.99, "Ir": -1.97}, "charges_of_unlike_sites_e": {"Ti1": 1.17, "Ti2": 0.8}, "mean_basin_volumes_Å3": {"Ti": 11.3, "Ir": 23.1}}, "structure": {"cell": {"a": 3.066, "b": 13.478, "c": 4.418}, "sites": [["Ti", "4c", 0, 0.083, 0.25], ["Ti", "4c", 0, 0.7556, 0.25], ["Ir", "4c", 0, 0.4183, 0.25]], "relaxed_in": "r²SCAN", "starting_structure": "a calculated one from the Open Quantum Materials Database"}, "ground_state": {"method": "r²SCAN", "program": "our DFT code", "energy_above_hull_meV_per_atom": 20, "magnetic_order": "none"}, "notes_on_the_results": {"notes": ["The remaining notes are on the crystal's structure and ground state.", "The crystal lies 20 meV per atom above another structure of this formula, one built by analogy with a form of Ti₂Rh, in space group I4/mmm."]}, "run_times": {"this_property": ["Our DFT code, r²SCAN single point with Bader charges (6 atoms, 972 k-points): 20 s on 4 vCPUs (AMD EPYC)."]}}